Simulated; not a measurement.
{"formula": "SrIn8Bi6", "space_group": "R-3", "property": "plasma frequency and Fermi velocity", "method": {"name": "r²SCAN+rVV10", "program": "The DFT code and BoltzTraP2 26.3.1", "known_error": "In our tests on 28 metals, its plasma frequencies missed the measured ones by 13% in the median and were mostly too high, most of all in the magnets Fe and FeSn, at 1.7 and 2.6 times the measured."}, "notes": ["BoltzTraP2 interpolated the bands from 1551 irreducible k-points. The sums over the Fermi surface are at 300 K, without spin–orbit coupling. The plasma frequency is Drude's, unscreened. All electrons are taken to have one mean free path λ, which isn't calculated. Correlations that make electrons heavier are left out."], "structure": {"cell": {"a": 8.843, "c": 21.691}, "sites": [["Sr", "3a", 0, 0, 0], ["In", "6c", 0, 0, 0.3364], ["In", "18f", 0.006, 0.3196, 0.1182], ["Bi", "18f", 0.0051, 0.3536, 0.9259]], "relaxed_in": "r²SCAN+rVV10", "starting_structure": "a calculated one from the Alexandria database"}, "values": {"plasma_frequency_eV": 2.93, "rms_fermi_velocity_1e5_m_per_s": 4.9, "resistivity_times_mean_free_path_1e-16_ohm_m2": 30.0, "lowest_plasma_frequency_eV": 2.39, "highest_plasma_frequency_eV": 3.16, "resistivity_times_mean_free_path_along_best_axis_1e-16_ohm_m2": 26.5, "resistivity_times_mean_free_path_along_worst_axis_1e-16_ohm_m2": 40.5}, "ground_state": {"method": "r²SCAN+rVV10", "program": "dft", "energy_above_hull_meV_per_atom": 64, "magnetic_order": "none"}, "notes_on_the_results": {"notes": ["The plasma frequency is 3.16 eV in the ab plane and 2.39 along c, with a root mean square of 2.93. On their own k-mesh, these sums have 0.45 states per eV and atom at the Fermi level.", "The resistivity times λ is 26.5 × 10⁻¹⁶ Ω m² in the ab plane and 40.5 along c, with a harmonic mean of 30.0."]}, "run_times": {"this_property": ["r²SCAN+rVV10 single point with band energies, 9 runs (15 atoms, 98 k-points): from 13 s (bands at 30 k-points) to 2.2 min (bands at 320 k-points) on 16 vCPUs, summing to 10 min.", "BoltzTraP2, band interpolation and Boltzmann transport, 5 runs (15 atoms, 5 bands): from 3 s (30 irreducible k-points) to 11 s (1,551 irreducible k-points) on 4 vCPUs (AMD EPYC), summing to 26 s.", "Together these used 2.7 vCPU-hours."]}}